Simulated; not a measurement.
{"material": "amorphous Ga₂Ti₂O₇ on monolayer WS₂", "family": "amorphous insulators on monolayer channels", "design": {"channel": "WS2", "host": "Ga", "guest": "Ti", "share": 0.5, "nitrogen": 0}, "what": "one periodic stack of amorphous Ga₂Ti₂O₇ and monolayer WS₂, with two interfaces", "formula": "Ga22Ti22W12H8O81S24", "method": "A stack is periodic, with one perfect trigonal prismatic sheet of 12 formula units between the two faces of a film of the insulator. The film was melted and quenched alone by the learned potential PET-MAD, with every mass set to 25 u, and four hydrogens on each face, which extra anions balance (two H₂O in an oxide). Restraints kept it within 21 Å, the anions apart, and each hydrogen on an anion near its face. That potential, with D3's dispersion, laid the sheet on the film and set the stack's height. Then r²SCAN+rVV10 relaxed its atoms for up to about eight steps at Γ, and r²SCAN at one other k-point lined up the sheet and the film's middle by the potentials at their atoms. The insulator's edges are medians over 6 cells of the glass alone, which PET-MAD quenched and r²SCAN relaxed. They are from PBE0 with 1/ε∞ of exact exchange, in one snapshot of PET-MAD's zero-point and 300 K vibrations. The sheet is cut from the 2H crystal, as r²SCAN+rVV10 relaxes that. Its edges are the free sheet's in HSE06, each moved as spin–orbit coupling moves r²SCAN's. The code is our DFT code, but for the crystal, the spin–orbit shifts and the glass's ε∞, which are VASP's.", "check_against_measurements": {"summary": "This method failed its check, against 20 barriers for holes by photoemission on MoS₂ and WS₂ of one or more layers. A change of insulator was 1.31 eV off (root mean square), where 0.5 was allowed and predicting no change gives 1.28. The values were 1.0 eV off, and the worst, one each of TiO₂ and ZnO, 2.5 eV. Three changes of channel on silica were 0.95 eV off, against 0.57. Six conduction edges by internal photoemission were from 0.4 eV too low to 1.4 eV too high. These figures are from before hydrogen was tethered to the anions in the melt. The channel's gap, which the barrier for electrons subtracts, is unchecked, as are the density, the permittivity and the bonds.", "properties": {}}, "caveats": ["The barriers rest on the dipoles of the film's faces, which the potential and the assumed amount of hydrogen set, and the standard errors leave that out. The potential feels no long-range field, and nothing keeps a film unpolarised. So a stack's barriers are for the film's middle, between faces whose own can differ by 2 eV. An insulator that is grown on a sheet may meet it quite differently, and its screening of the sheet's gap isn't included.", "A stack has a gap if r²SCAN gives it over 0.3 eV at its one k-point. The others are averaged in, and the mean is unsound if they are the majority.", "By our own rule, a cell is partly crystallised if its cations' strongest Bragg peak is over half a perfect crystal's. Glassy ones have 0.15 to 0.4 of it, and some lie between.", "The hybrid's gaps of these glasses can miss those of real films by about 2 eV either way. Silica's is 9.9 eV against a measured 8.9 (Afanas'ev and Stesmans, 2000).", "The quick quench leaves defects in some films, such as molecules of water, or silicon with under four anions."], "this_stack": {"electron_barrier_ev": 0.67, "hole_barrier_ev": 2.603, "r2scan_gap_at_one_k_point_ev": 1.758}, "mean_of_all_stacks": {"electron_barrier_ev": 0.601, "hole_barrier_ev": 2.67, "percent_with_a_gap": 100.0}, "partly_crystallised": false, "strongest_bragg_peak_of_the_cations": 0.304, "closest_pair_across_without_hydrogen": {"atoms": "S–O", "angstrom": 3.06}, "hydrogens_on_no_anion": 0, "oxygens_with_two_or_more_hydrogens": 0, "quench_ps": 15.0, "structure_from_learned_potential": {"lattice_angstrom": [[10.97, 0.0, 0.0], [-5.485, 9.5, 0.0], [0.0, 0.0, 23.013]], "sites_fractional": [["W", 0.1983, 0.6887, 0.0646], ["S", 0.8648, 0.3545, 0.997], ["S", 0.8665, 0.3555, 0.1325], ["W", 0.3643, 0.0211, 0.066], ["S", 0.0307, 0.6883, 0.9971], ["S", 0.0314, 0.6873, 0.133], ["W", 0.1984, 0.1881, 0.0659], ["S", 0.8653, 0.8555, 0.9971], ["S", 0.8639, 0.8548, 0.1327], ["W", 0.365, 0.5216, 0.0644], ["S", 0.0331, 0.1889, 0.9979], ["S", 0.0308, 0.1891, 0.1331], ["W", 0.5315, 0.855, 0.0647], ["S", 0.1985, 0.5217, 0.9963], ["S", 0.1994, 0.5227, 0.1318], ["W", 0.5315, 0.3556, 0.066], ["S", 0.1987, 0.0219, 0.9978], ["S", 0.1979, 0.0213, 0.1338], ["W", 0.6985, 0.6878, 0.0645], ["S", 0.3646, 0.3538, 0.9976], ["S", 0.3646, 0.3567, 0.1335], ["W", 0.8648, 0.0219, 0.065], ["S", 0.5321, 0.6885, 0.9965], ["S", 0.5319, 0.6883, 0.1315], ["W", 0.6992, 0.1882, 0.0656], ["S", 0.3654, 0.8564, 0.997], ["S", 0.3652, 0.854, 0.133], ["W", 0.8647, 0.5212, 0.065], ["S", 0.5321, 0.1889, 0.9993], ["S", 0.5322, 0.1884, 0.1337], ["W", 0.0316, 0.8549, 0.0655], ["S", 0.6974, 0.5204, 0.9971], ["S", 0.6991, 0.5228, 0.1331], ["W", 0.0322, 0.3555, 0.0648], ["S", 0.698, 0.0217, 0.9973], ["S", 0.6979, 0.0209, 0.1329], ["O", 0.8524, 0.103, 0.6063], ["Ga", 0.8614, 0.6994, 0.324], ["Ga", 0.0555, 0.598, 0.5066], ["Ti", 0.0224, 0.1062, 0.5976], ["O", 0.6807, 0.8345, 0.2493], ["Ti", 0.5514, 0.6332, 0.4766], ["O", 0.1234, 0.988, 0.6129], ["O", 0.3933, 0.5257, 0.7529], ["O", 0.7972, 0.3932, 0.2578], ["O", 0.388, 0.5107, 0.5253], ["Ti", 0.9562, 0.4512, 0.2988], ["O", 0.8885, 0.0656, 0.8863], ["O", 0.4121, 0.1601, 0.5299], ["O", 0.8954, 0.7118, 0.4054], ["O", 0.8885, 0.7135, 0.7412], ["O", 0.3985, 0.8578, 0.3672], ["O", 0.395, 0.4339, 0.6435], ["O", 0.4155, 0.482, 0.333], ["Ti", 0.4843, 0.7222, 0.7942], ["O", 0.637, 0.6407, 0.5505], ["O", 0.1221, 0.1837, 0.6733], ["O", 0.5236, 0.9548, 0.4736], ["Ti", 0.5601, 0.6467, 0.294], ["O", 0.6061, 0.5323, 0.4392], ["Ti", 0.7845, 0.9634, 0.3151], ["O", 0.0685, 0.7851, 0.5152], ["Ga", 0.4615, 0.6053, 0.5996], ["O", 0.1838, 0.5598, 0.336], ["O", 0.8694, 0.1066, 0.2662], ["Ga", 0.0228, 0.2533, 0.3797], ["O", 0.4323, 0.1033, 0.8724], ["Ti", 0.2716, 0.1299, 0.4845], ["Ga", 0.2575, 0.3883, 0.703], ["O", 0.6033, 0.8128, 0.6049], ["O", 0.1263, 0.6649, 0.4333], ["O", 0.3035, 0.8831, 0.5739], ["Ga", 0.0848, 0.8174, 0.7413], ["O", 0.6203, 0.0955, 0.5789], ["O", 0.6403, 0.6811, 0.7945], ["O", 0.7098, 0.1731, 0.6915], ["O", 0.4331, 0.3885, 0.8571], ["Ti", 0.683, 0.9638, 0.6514], ["O", 0.3228, 0.2931, 0.445], ["O", 0.8458, 0.9083, 0.6629], ["O", 0.1631, 0.2893, 0.326], ["O", 0.1524, 0.1694, 0.5309], ["Ga", 0.6001, 0.4979, 0.815], ["O", 0.9015, 0.3075, 0.3544], ["O", 0.4274, 0.6763, 0.4327], ["Ga", 0.457, 0.0188, 0.5322], ["O", 0.3192, 0.7144, 0.7523], ["O", 0.2867, 0.9769, 0.4495], ["Ga", 0.3268, 0.3086, 0.3656], ["O", 0.4041, 0.6234, 0.8561], ["Ga", 0.3, 0.4358, 0.8232], ["O", 0.6926, 0.5949, 0.2882], ["O", 0.6551, 0.6367, 0.6687], ["Ga", 0.2785, 0.6773, 0.3961], ["O", 0.3952, 0.6001, 0.2471], ["O", 0.4555, 0.0598, 0.7555], ["O", 0.5812, 0.9132, 0.8284], ["O", 0.6975, 0.8348, 0.4591], ["O", 0.6746, 0.4113, 0.6245], ["Ti", 0.5583, 0.4269, 0.6722], ["O", 0.422, 0.202, 0.6645], ["Ti", 0.8835, 0.9747, 0.4701], ["O", 0.859, 0.5225, 0.5058], ["O", 0.1507, 0.8695, 0.3553], ["Ti", 0.2418, 0.4726, 0.2863], ["Ti", 0.2039, 0.3678, 0.5081], ["O", 0.1368, 0.4564, 0.8229], ["O", 0.0523, 0.6131, 0.5966], ["O", 0.9222, 0.8875, 0.3073], ["Ga", 0.8254, 0.2653, 0.753], ["Ga", 0.7735, 0.5342, 0.4388], ["Ga", 0.3529, 0.0052, 0.3714], ["O", 0.155, 0.5129, 0.5279], ["O", 0.7289, 0.187, 0.8217], ["O", 0.1799, 0.8059, 0.6774], ["Ga", 0.8799, 0.5755, 0.7938], ["O", 0.9399, 0.0593, 0.3806], ["Ti", 0.563, 0.8848, 0.4129], ["Ti", 0.748, 0.7712, 0.7259], ["O", 0.1064, 0.3139, 0.5867], ["Ti", 0.1269, 0.8223, 0.5944], ["O", 0.6982, 0.0397, 0.3697], ["Ti", 0.5243, 0.1097, 0.6861], ["O", 0.4871, 0.9348, 0.6618], ["O", 0.9002, 0.9241, 0.547], ["O", 0.7585, 0.5268, 0.8512], ["O", 0.8821, 0.1258, 0.4926], ["O", 0.5299, 0.1593, 0.3736], ["O", 0.8922, 0.3624, 0.5869], ["Ti", 0.7093, 0.2355, 0.3951], ["Ti", 0.781, 0.7742, 0.5979], ["Ga", 0.2344, 0.0965, 0.6739], ["O", 0.6245, 0.7836, 0.3491], ["O", 0.2106, 0.273, 0.7742], ["Ga", 0.5361, 0.0612, 0.8252], ["Ti", 0.0908, 0.8247, 0.4359], ["Ga", 0.8419, 0.5118, 0.5884], ["O", 0.1222, 0.3592, 0.4408], ["O", 0.3099, 0.6294, 0.6241], ["O", 0.6016, 0.4121, 0.7456], ["Ti", 0.13, 0.5557, 0.7668], ["O", 0.9918, 0.6467, 0.298], ["O", 0.8933, 0.7023, 0.6079], ["Ga", 0.3291, 0.7677, 0.6746], ["Ga", 0.7821, 0.0388, 0.8224], ["O", 0.6361, 0.8589, 0.7227], ["Ga", 0.079, 0.0052, 0.3531], ["O", 0.9032, 0.1517, 0.7583], ["O", 0.7651, 0.422, 0.38], ["O", 0.1239, 0.4508, 0.6943], ["O", 0.0603, 0.4102, 0.2502], ["O", 0.8827, 0.9334, 0.7899], ["O", 0.7314, 0.2415, 0.4737], ["O", 0.0648, 0.9853, 0.444], ["Ti", 0.1036, 0.473, 0.6102], ["Ga", 0.0458, 0.1099, 0.755], ["O", 0.2736, 0.1267, 0.3435], ["O", 0.0817, 0.6937, 0.7978], ["Ti", 0.7894, 0.198, 0.5441], ["O", 0.144, 0.0048, 0.7427], ["O", 0.9205, 0.4553, 0.752], ["H", 0.9293, 0.2019, 0.2521], ["H", 0.7316, 0.4248, 0.268], ["H", 0.7358, 0.848, 0.2147], ["H", 0.0781, 0.7263, 0.3155], ["H", 0.902, 0.8891, 0.822], ["H", 0.4674, 0.1208, 0.9117], ["H", 0.4093, 0.2899, 0.8558], ["H", 0.8989, 0.1456, 0.9076]]}, "structure_after_r2scan": {"lattice_angstrom": [[10.97, 0.0, 0.0], [-5.485, 9.5, 0.0], [0.0, 0.0, 23.013]], "sites_fractional": [["W", 0.2327, 0.6253, 0.0588], ["S", 0.8998, 0.2934, 0.9912], ["S", 0.8993, 0.2917, 0.127], ["W", 0.3992, 0.958, 0.0591], ["S", 0.0657, 0.6251, 0.9906], ["S", 0.0663, 0.6256, 0.1273], ["W", 0.2328, 0.1252, 0.0595], ["S", 0.9, 0.7919, 0.99], ["S", 0.8989, 0.7917, 0.1268], ["W", 0.3998, 0.4588, 0.0585], ["S", 0.0678, 0.1256, 0.9905], ["S", 0.0655, 0.1249, 0.1273], ["W", 0.565, 0.7911, 0.0584], ["S", 0.2327, 0.4583, 0.9903], ["S", 0.2331, 0.4581, 0.1266], ["W", 0.5666, 0.2924, 0.0592], ["S", 0.2326, 0.9587, 0.991], ["S", 0.2326, 0.958, 0.1274], ["W", 0.7326, 0.6254, 0.0582], ["S", 0.3993, 0.2911, 0.9912], ["S", 0.3998, 0.2927, 0.1275], ["W", 0.9003, 0.9587, 0.0581], ["S", 0.5658, 0.6251, 0.9898], ["S", 0.5666, 0.6254, 0.1266], ["W", 0.733, 0.1255, 0.0586], ["S", 0.3988, 0.792, 0.9903], ["S", 0.3993, 0.7916, 0.1272], ["W", 0.8992, 0.4593, 0.0593], ["S", 0.5665, 0.1252, 0.9912], ["S", 0.5666, 0.1252, 0.1272], ["W", 0.066, 0.7917, 0.0589], ["S", 0.7325, 0.458, 0.9905], ["S", 0.7325, 0.4601, 0.127], ["W", 0.0664, 0.2915, 0.0588], ["S", 0.732, 0.9576, 0.9905], ["S", 0.7335, 0.9587, 0.1256], ["O", 0.8373, 0.1154, 0.609], ["Ga", 0.8539, 0.7126, 0.3266], ["Ga", 0.0438, 0.6104, 0.5085], ["Ti", 0.0095, 0.1217, 0.5993], ["O", 0.6642, 0.8538, 0.2547], ["Ti", 0.5408, 0.6484, 0.4798], ["O", 0.111, 0.004, 0.6154], ["O", 0.3814, 0.5432, 0.7561], ["O", 0.7985, 0.4083, 0.2549], ["O", 0.3755, 0.5252, 0.5278], ["Ti", 0.9592, 0.469, 0.295], ["O", 0.898, 0.1142, 0.8819], ["O", 0.4028, 0.1837, 0.5291], ["O", 0.8868, 0.7247, 0.4082], ["O", 0.8825, 0.7315, 0.7453], ["O", 0.3892, 0.871, 0.3712], ["O", 0.3865, 0.4547, 0.6463], ["O", 0.4107, 0.5016, 0.3355], ["Ti", 0.4759, 0.74, 0.7976], ["O", 0.6242, 0.6549, 0.5545], ["O", 0.1132, 0.2019, 0.6748], ["O", 0.5166, 0.9706, 0.4775], ["Ti", 0.5551, 0.6637, 0.2961], ["O", 0.5947, 0.5468, 0.4424], ["Ti", 0.7754, 0.9754, 0.3198], ["O", 0.0594, 0.7981, 0.5176], ["Ga", 0.4493, 0.6225, 0.6012], ["O", 0.1769, 0.5768, 0.3356], ["O", 0.8614, 0.1209, 0.2708], ["Ga", 0.0135, 0.2724, 0.3795], ["O", 0.4241, 0.1339, 0.867], ["Ti", 0.2578, 0.1468, 0.4853], ["Ga", 0.2478, 0.4042, 0.7058], ["O", 0.5962, 0.8267, 0.6102], ["O", 0.1172, 0.6786, 0.4356], ["O", 0.2941, 0.908, 0.5769], ["Ga", 0.0792, 0.8358, 0.7448], ["O", 0.6046, 0.1278, 0.5792], ["O", 0.6303, 0.6956, 0.798], ["O", 0.7015, 0.1904, 0.69], ["O", 0.4219, 0.4055, 0.8588], ["Ti", 0.6767, 0.9781, 0.6579], ["O", 0.3055, 0.3128, 0.4481], ["O", 0.8377, 0.9228, 0.6665], ["O", 0.1576, 0.3099, 0.3279], ["O", 0.1398, 0.1837, 0.5326], ["Ga", 0.5907, 0.5126, 0.8178], ["O", 0.8957, 0.3303, 0.3531], ["O", 0.4178, 0.6901, 0.4353], ["Ga", 0.4426, 0.0382, 0.5313], ["O", 0.3121, 0.7342, 0.7542], ["O", 0.2778, 0.9909, 0.4532], ["Ga", 0.3181, 0.3288, 0.3684], ["O", 0.3936, 0.6425, 0.8589], ["Ga", 0.2888, 0.4526, 0.8262], ["O", 0.6871, 0.6123, 0.2891], ["O", 0.6489, 0.6524, 0.6737], ["Ga", 0.2677, 0.6875, 0.398], ["O", 0.3949, 0.6168, 0.2475], ["O", 0.4479, 0.0771, 0.7512], ["O", 0.5716, 0.935, 0.8301], ["O", 0.6876, 0.8496, 0.4635], ["O", 0.6661, 0.4261, 0.6288], ["Ti", 0.5476, 0.4433, 0.6749], ["O", 0.4103, 0.2209, 0.6649], ["Ti", 0.8732, 0.9903, 0.4731], ["O", 0.8475, 0.5366, 0.509], ["O", 0.1433, 0.8862, 0.3583], ["Ti", 0.2396, 0.4908, 0.2857], ["Ti", 0.1904, 0.3821, 0.5091], ["O", 0.1265, 0.4739, 0.8251], ["O", 0.0428, 0.629, 0.5992], ["O", 0.9125, 0.9018, 0.3128], ["Ga", 0.819, 0.2844, 0.751], ["Ga", 0.7617, 0.5481, 0.4422], ["Ga", 0.3441, 0.0197, 0.3747], ["O", 0.1465, 0.5301, 0.5307], ["O", 0.7189, 0.2079, 0.8188], ["O", 0.1709, 0.823, 0.6799], ["Ga", 0.8738, 0.5918, 0.7969], ["O", 0.9344, 0.0792, 0.3847], ["Ti", 0.5532, 0.9002, 0.4157], ["Ti", 0.7421, 0.7855, 0.7302], ["O", 0.0928, 0.3283, 0.5877], ["Ti", 0.1159, 0.8392, 0.5971], ["O", 0.6915, 0.0541, 0.3735], ["Ti", 0.5173, 0.1291, 0.6812], ["O", 0.4823, 0.9507, 0.6614], ["O", 0.8902, 0.9383, 0.5503], ["O", 0.7496, 0.5415, 0.8534], ["O", 0.8724, 0.1393, 0.4979], ["O", 0.5217, 0.1703, 0.3761], ["O", 0.8823, 0.3782, 0.5902], ["Ti", 0.7035, 0.2547, 0.3955], ["Ti", 0.7708, 0.7898, 0.6014], ["Ga", 0.2238, 0.1132, 0.676], ["O", 0.6222, 0.7987, 0.3537], ["O", 0.1976, 0.2898, 0.7769], ["Ga", 0.5263, 0.0831, 0.8221], ["Ti", 0.0815, 0.8372, 0.4384], ["Ga", 0.8323, 0.527, 0.5919], ["O", 0.1051, 0.3769, 0.4427], ["O", 0.2991, 0.6482, 0.6256], ["O", 0.5881, 0.4256, 0.7483], ["Ti", 0.124, 0.5743, 0.7685], ["O", 0.9835, 0.6608, 0.2995], ["O", 0.883, 0.7167, 0.6107], ["Ga", 0.3218, 0.7875, 0.6764], ["Ga", 0.7725, 0.0605, 0.8226], ["O", 0.631, 0.8768, 0.7276], ["Ga", 0.0706, 0.0214, 0.357], ["O", 0.8882, 0.1626, 0.7546], ["O", 0.7492, 0.437, 0.3826], ["O", 0.1154, 0.4675, 0.6962], ["O", 0.0677, 0.4352, 0.2469], ["O", 0.8734, 0.9512, 0.7944], ["O", 0.7304, 0.2588, 0.4737], ["O", 0.0544, 0.9977, 0.4474], ["Ti", 0.0939, 0.4894, 0.6123], ["Ga", 0.0347, 0.1259, 0.7578], ["O", 0.2649, 0.1448, 0.3506], ["O", 0.0752, 0.7104, 0.8004], ["Ti", 0.7763, 0.2147, 0.5468], ["O", 0.1333, 0.0218, 0.7446], ["O", 0.9142, 0.4747, 0.7526], ["H", 0.8741, 0.1807, 0.2382], ["H", 0.7315, 0.4407, 0.26], ["H", 0.6957, 0.8819, 0.2152], ["H", 0.072, 0.7392, 0.3154], ["H", 0.8951, 0.9112, 0.8276], ["H", 0.4459, 0.1356, 0.9077], ["H", 0.3991, 0.3066, 0.8588], ["H", 0.9077, 0.1986, 0.8995]]}, "definitions": "The barrier for holes is the channel's valence edge less the insulator's, and that for electrons is the insulator's conduction edge less the channel's. By our own rule, the glass's valence edge passes over one filled level for every 20 anions, which in oxides usually puts it 0.2 to 0.7 eV under the highest, and with nitrogen can put it further. Its conduction edge passes over up to as many empty levels that are spread over fewer than ten atoms.", "run_times": ["r²SCAN and HSE06 on the channel in our DFT code, 2 runs (3 to 12 atoms): 22 to 28 s each on 16 vCPUs (AMD EPYC, Intel Xeon).", "melt, quench and vibrations of the glass with PET-MAD, 6 runs (110 atoms): 2,395 to 4,242 s each on 4 vCPUs (AMD EPYC).", "r²SCAN relaxation of the glass in our DFT code, 6 runs (110 atoms): 220 to 949 s each on 16 vCPUs (AMD EPYC, Intel Xeon).", "levels of the glass in our DFT code, once with HSE06 and twice with dielectric-dependent PBE0, 6 runs (110 atoms): 337 to 811 s each on 16 vCPUs (AMD EPYC, Intel Xeon).", "melt and quench of the film with PET-MAD, 16 runs (133 atoms): 2,153 to 2,574 s each on 4 vCPUs (AMD EPYC).", "relaxation of the sheet on the film with PET-MAD and D3, 16 runs (169 atoms): 456 to 1,053 s each on 4 vCPUs (AMD EPYC).", "r²SCAN+rVV10 relaxation of the stack in our DFT code, 16 runs (169 atoms): 63 to 134 s each on 16 vCPUs (AMD EPYC, Intel Xeon)."]}